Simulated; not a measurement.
{"series": "H that leaves one passivated site, to end in a nearby bond (at H134, a dangling bond on N, backed by two Si) in a stack of Si₃N₄ on Si(001), by the charge", "what_changes": "the charge", "about": "These values are gathered from the members' own records, and the series may have further members that aren't given here. A pair of members is compared in the methods that have both. The methods disagree on it if two put it in opposite orders, each by more than any stated margin, and it's otherwise too close to tell if one is within that margin. Signs are counted likewise. A percentage is null where the mean size is within the margin. Agreement between methods doesn't show that they're right.", "quantities": [{"quantity": "the barrier from the start, in eV", "methods_and_checks": [{"for": ["no added charge"], "about": "Plane-wave PAW DFT, with waves that fade out about a cutoff of 510 eV and end at 561, the one k-point (¼, ¼, ¼) and 0.01 eV of Gaussian smearing. A learned potential proposed each route, and r²SCAN and HSE06 each relaxed its ends and its elastic band, unless a member's note says otherwise. The other hybrids are single points on HSE06's path, and the other functionals on r²SCAN's. Each member has its own lowest route, so the partner atoms can differ, as well as what the series changes. A route has a start and an end. Each is this route's own local minimum, with the reactants or the products side by side, and their lowest form can lie well under it. Against 10 measured activation energies of H₂'s reaction with dangling bonds and of the H's loss, with zero-point terms, HSE06 was 0.35 eV off on average (16% of their size). That missed our marks, but beat predicting no change between like cases. The others' mean misses were: HISS 0.36 eV (17%), r²SCAN 0.39 eV (18%). At the Si and Ge of a channel, its barriers counted from H₂ in the gas were on average 0.33 eV too low (21%), and its energies to free an H atom 0.48 eV too high (18%). Some of the measured barriers count from H₂ dissolved in the oxide, which could move that first error by 0.1 eV (6%) either way. Those are all in Si, SiGe, SiC or SiO₂, and no other material's, passivant's or step's energy was checked."}, {"for": ["+1"], "about": "Plane-wave PAW DFT, with waves that fade out about a cutoff of 510 eV and end at 561, the one k-point (¼, ¼, ¼) and 0.01 eV of Gaussian smearing. A learned potential proposed each route, and r²SCAN and HSE06 each relaxed its ends and its elastic band, unless a member's note says otherwise. The other hybrids are single points on HSE06's path, and the other functionals on r²SCAN's. Each member has its own lowest route, so the partner atoms can differ, as well as what the series changes. A route has a start and an end. Each is this route's own local minimum, with the reactants or the products side by side, and their lowest form can lie well under it. Against 10 measured activation energies of H₂'s reaction with dangling bonds and of the H's loss, with zero-point terms, HSE06 was 0.35 eV off on average (16% of their size). That missed our marks, but beat predicting no change between like cases. The others' mean misses were: HISS 0.36 eV (17%), r²SCAN 0.39 eV (18%). At the Si and Ge of a channel, its barriers counted from H₂ in the gas were on average 0.33 eV too low (21%), and its energies to free an H atom 0.48 eV too high (18%). Some of the measured barriers count from H₂ dissolved in the oxide, which could move that first error by 0.1 eV (6%) either way. Those are all in Si, SiGe, SiC or SiO₂, and no other material's, passivant's or step's energy was checked. For Si₃N₄ on Si(001), the HSE06 barrier for holes from Si into amorphous Si₃N₄, as a mean over its interfaces, is 0.43 eV (23%) under the median of 5 laboratories' measurements. For Si₃N₄ on Si(001), the HSE06 barrier for electrons from the valence edge of Si into amorphous Si₃N₄, as a mean over its interfaces, is 0.20 eV (6%) under one laboratory's measurement. At the nitride's K centre (a dangling bond on Si with three N behind it), HSE06 had the neutral's spin on that Si, as measured, at 6 of 6 sites, and the measured negative U at 2 of 6 sites (with no value at 1). The mean of its two levels was 1.22 eV too low (27% of the gap). This is no independent check. "}], "members": [{"member": "no added charge", "note": "It breaks Si115–Si117 and N133–H254. It forms Si115–H254 and Si117–H119. In HSE06 and r²SCAN H254 ends on Si115 alone, and not midway in a bond. In r²SCAN another route's end, with the products placed otherwise, lies 0.89 eV under this one's, so the barrier from there is that much higher.", "HSE06": 2.4, "HISS": 2.61, "r²SCAN": 2.28, "RPBE": 2.14}, {"member": "+1", "note": "It breaks Si115–Si117 and N133–H254. It forms Si115–H254 and Si117–H119. In r²SCAN H254 ends on Si115 alone, and not midway in a bond. The hybrids' values are single points on r²SCAN's path. In r²SCAN another route's end, with the products placed otherwise, lies 0.93 eV under this one's, so the barrier from there is that much higher. In HSE06, HISS and r²SCAN throughout the step a carrier stays in the stack's own bands, or on atoms further from the site, so the reacting atoms have another charge than the cell's, and the energies have no correction.", "HSE06": 2.44, "HISS": 2.65, "r²SCAN": 2.3}], "agreement": {"margin": 0.05, "all methods": {"on_each_member's_sign": {"agree": 2, "disagree": 0}, "on_each_pair's_order": {"agree": 0, "disagree": 0, "too_close_to_tell": 1}}, "HISS against HSE06": {"on_each_member's_sign": {"agree": 2, "disagree": 0}, "on_each_pair's_order": {"agree": 0, "disagree": 0, "too_close_to_tell": 1}, "mean_difference": 0.21, "mean_absolute_difference_as_percent_of_the_mean_size": 8.7, "mean_absolute_difference_in_changes_between_members_as_percent_of_their_mean_size": null}, "r²SCAN against HSE06": {"on_each_member's_sign": {"agree": 2, "disagree": 0}, "on_each_pair's_order": {"agree": 0, "disagree": 0, "too_close_to_tell": 1}, "mean_difference": -0.13, "mean_absolute_difference_as_percent_of_the_mean_size": 5.4, "mean_absolute_difference_in_changes_between_members_as_percent_of_their_mean_size": null}}}, {"quantity": "the reverse barrier, in eV", "methods_and_checks": [{"for": ["no added charge"], "about": "Plane-wave PAW DFT, with waves that fade out about a cutoff of 510 eV and end at 561, the one k-point (¼, ¼, ¼) and 0.01 eV of Gaussian smearing. A learned potential proposed each route, and r²SCAN and HSE06 each relaxed its ends and its elastic band, unless a member's note says otherwise. The other hybrids are single points on HSE06's path, and the other functionals on r²SCAN's. Each member has its own lowest route, so the partner atoms can differ, as well as what the series changes. A route has a start and an end. Each is this route's own local minimum, with the reactants or the products side by side, and their lowest form can lie well under it. Against 10 measured activation energies of H₂'s reaction with dangling bonds and of the H's loss, with zero-point terms, HSE06 was 0.35 eV off on average (16% of their size). That missed our marks, but beat predicting no change between like cases. The others' mean misses were: HISS 0.36 eV (17%), r²SCAN 0.39 eV (18%). At the Si and Ge of a channel, its barriers counted from H₂ in the gas were on average 0.33 eV too low (21%), and its energies to free an H atom 0.48 eV too high (18%). Some of the measured barriers count from H₂ dissolved in the oxide, which could move that first error by 0.1 eV (6%) either way. Those are all in Si, SiGe, SiC or SiO₂, and no other material's, passivant's or step's energy was checked."}, {"for": ["+1"], "about": "Plane-wave PAW DFT, with waves that fade out about a cutoff of 510 eV and end at 561, the one k-point (¼, ¼, ¼) and 0.01 eV of Gaussian smearing. A learned potential proposed each route, and r²SCAN and HSE06 each relaxed its ends and its elastic band, unless a member's note says otherwise. The other hybrids are single points on HSE06's path, and the other functionals on r²SCAN's. Each member has its own lowest route, so the partner atoms can differ, as well as what the series changes. A route has a start and an end. Each is this route's own local minimum, with the reactants or the products side by side, and their lowest form can lie well under it. Against 10 measured activation energies of H₂'s reaction with dangling bonds and of the H's loss, with zero-point terms, HSE06 was 0.35 eV off on average (16% of their size). That missed our marks, but beat predicting no change between like cases. The others' mean misses were: HISS 0.36 eV (17%), r²SCAN 0.39 eV (18%). At the Si and Ge of a channel, its barriers counted from H₂ in the gas were on average 0.33 eV too low (21%), and its energies to free an H atom 0.48 eV too high (18%). Some of the measured barriers count from H₂ dissolved in the oxide, which could move that first error by 0.1 eV (6%) either way. Those are all in Si, SiGe, SiC or SiO₂, and no other material's, passivant's or step's energy was checked. For Si₃N₄ on Si(001), the HSE06 barrier for holes from Si into amorphous Si₃N₄, as a mean over its interfaces, is 0.43 eV (23%) under the median of 5 laboratories' measurements. For Si₃N₄ on Si(001), the HSE06 barrier for electrons from the valence edge of Si into amorphous Si₃N₄, as a mean over its interfaces, is 0.20 eV (6%) under one laboratory's measurement. At the nitride's K centre (a dangling bond on Si with three N behind it), HSE06 had the neutral's spin on that Si, as measured, at 6 of 6 sites, and the measured negative U at 2 of 6 sites (with no value at 1). The mean of its two levels was 1.22 eV too low (27% of the gap). This is no independent check. "}], "members": [{"member": "no added charge", "note": "It breaks Si115–Si117 and N133–H254. It forms Si115–H254 and Si117–H119. In HSE06 and r²SCAN H254 ends on Si115 alone, and not midway in a bond. In r²SCAN another route's end, with the products placed otherwise, lies 0.89 eV under this one's, so the barrier from there is that much higher.", "HSE06": 0.59, "HISS": 0.71, "r²SCAN": 0.62, "RPBE": 0.51}, {"member": "+1", "note": "It breaks Si115–Si117 and N133–H254. It forms Si115–H254 and Si117–H119. In r²SCAN H254 ends on Si115 alone, and not midway in a bond. The hybrids' values are single points on r²SCAN's path. In r²SCAN another route's end, with the products placed otherwise, lies 0.93 eV under this one's, so the barrier from there is that much higher. In HSE06, HISS and r²SCAN throughout the step a carrier stays in the stack's own bands, or on atoms further from the site, so the reacting atoms have another charge than the cell's, and the energies have no correction.", "HSE06": 0.57, "HISS": 0.69, "r²SCAN": 0.61}], "agreement": {"margin": 0.05, "all methods": {"on_each_member's_sign": {"agree": 2, "disagree": 0}, "on_each_pair's_order": {"agree": 0, "disagree": 0, "too_close_to_tell": 1}}, "HISS against HSE06": {"on_each_member's_sign": {"agree": 2, "disagree": 0}, "on_each_pair's_order": {"agree": 0, "disagree": 0, "too_close_to_tell": 1}, "mean_difference": 0.12, "mean_absolute_difference_as_percent_of_the_mean_size": 20.7, "mean_absolute_difference_in_changes_between_members_as_percent_of_their_mean_size": null}, "r²SCAN against HSE06": {"on_each_member's_sign": {"agree": 2, "disagree": 0}, "on_each_pair's_order": {"agree": 0, "disagree": 0, "too_close_to_tell": 1}, "mean_difference": 0.035, "mean_absolute_difference_as_percent_of_the_mean_size": 6.0, "mean_absolute_difference_in_changes_between_members_as_percent_of_their_mean_size": null}}}, {"quantity": "the reaction energy, in eV", "methods_and_checks": [{"for": ["no added charge"], "about": "Plane-wave PAW DFT, with waves that fade out about a cutoff of 510 eV and end at 561, the one k-point (¼, ¼, ¼) and 0.01 eV of Gaussian smearing. A learned potential proposed each route, and r²SCAN and HSE06 each relaxed its ends and its elastic band, unless a member's note says otherwise. The other hybrids are single points on HSE06's path, and the other functionals on r²SCAN's. Each member has its own lowest route, so the partner atoms can differ, as well as what the series changes. A route has a start and an end. Each is this route's own local minimum, with the reactants or the products side by side, and their lowest form can lie well under it. Against 10 measured activation energies of H₂'s reaction with dangling bonds and of the H's loss, with zero-point terms, HSE06 was 0.35 eV off on average (16% of their size). That missed our marks, but beat predicting no change between like cases. The others' mean misses were: HISS 0.36 eV (17%), r²SCAN 0.39 eV (18%). At the Si and Ge of a channel, its barriers counted from H₂ in the gas were on average 0.33 eV too low (21%), and its energies to free an H atom 0.48 eV too high (18%). Some of the measured barriers count from H₂ dissolved in the oxide, which could move that first error by 0.1 eV (6%) either way. Those are all in Si, SiGe, SiC or SiO₂, and no other material's, passivant's or step's energy was checked."}, {"for": ["+1"], "about": "Plane-wave PAW DFT, with waves that fade out about a cutoff of 510 eV and end at 561, the one k-point (¼, ¼, ¼) and 0.01 eV of Gaussian smearing. A learned potential proposed each route, and r²SCAN and HSE06 each relaxed its ends and its elastic band, unless a member's note says otherwise. The other hybrids are single points on HSE06's path, and the other functionals on r²SCAN's. Each member has its own lowest route, so the partner atoms can differ, as well as what the series changes. A route has a start and an end. Each is this route's own local minimum, with the reactants or the products side by side, and their lowest form can lie well under it. Against 10 measured activation energies of H₂'s reaction with dangling bonds and of the H's loss, with zero-point terms, HSE06 was 0.35 eV off on average (16% of their size). That missed our marks, but beat predicting no change between like cases. The others' mean misses were: HISS 0.36 eV (17%), r²SCAN 0.39 eV (18%). At the Si and Ge of a channel, its barriers counted from H₂ in the gas were on average 0.33 eV too low (21%), and its energies to free an H atom 0.48 eV too high (18%). Some of the measured barriers count from H₂ dissolved in the oxide, which could move that first error by 0.1 eV (6%) either way. Those are all in Si, SiGe, SiC or SiO₂, and no other material's, passivant's or step's energy was checked. For Si₃N₄ on Si(001), the HSE06 barrier for holes from Si into amorphous Si₃N₄, as a mean over its interfaces, is 0.43 eV (23%) under the median of 5 laboratories' measurements. For Si₃N₄ on Si(001), the HSE06 barrier for electrons from the valence edge of Si into amorphous Si₃N₄, as a mean over its interfaces, is 0.20 eV (6%) under one laboratory's measurement. At the nitride's K centre (a dangling bond on Si with three N behind it), HSE06 had the neutral's spin on that Si, as measured, at 6 of 6 sites, and the measured negative U at 2 of 6 sites (with no value at 1). The mean of its two levels was 1.22 eV too low (27% of the gap). This is no independent check. "}], "members": [{"member": "no added charge", "note": "It breaks Si115–Si117 and N133–H254. It forms Si115–H254 and Si117–H119. In HSE06 and r²SCAN H254 ends on Si115 alone, and not midway in a bond. In r²SCAN another route's end, with the products placed otherwise, lies 0.89 eV under this one's, so the barrier from there is that much higher.", "HSE06": 1.82, "HISS": 1.89, "r²SCAN": 1.65, "RPBE": 1.64}, {"member": "+1", "note": "It breaks Si115–Si117 and N133–H254. It forms Si115–H254 and Si117–H119. In r²SCAN H254 ends on Si115 alone, and not midway in a bond. The hybrids' values are single points on r²SCAN's path. In r²SCAN another route's end, with the products placed otherwise, lies 0.93 eV under this one's, so the barrier from there is that much higher. In HSE06, HISS and r²SCAN throughout the step a carrier stays in the stack's own bands, or on atoms further from the site, so the reacting atoms have another charge than the cell's, and the energies have no correction.", "HSE06": 1.87, "HISS": 1.95, "r²SCAN": 1.69}], "agreement": {"margin": 0.05, "all methods": {"on_each_member's_sign": {"agree": 2, "disagree": 0}, "on_each_pair's_order": {"agree": 0, "disagree": 0, "too_close_to_tell": 1}}, "HISS against HSE06": {"on_each_member's_sign": {"agree": 2, "disagree": 0}, "on_each_pair's_order": {"agree": 0, "disagree": 0, "too_close_to_tell": 1}, "mean_difference": 0.075, "mean_absolute_difference_as_percent_of_the_mean_size": 4.1, "mean_absolute_difference_in_changes_between_members_as_percent_of_their_mean_size": 20.0}, "r²SCAN against HSE06": {"on_each_member's_sign": {"agree": 2, "disagree": 0}, "on_each_pair's_order": {"agree": 0, "disagree": 0, "too_close_to_tell": 1}, "mean_difference": -0.175, "mean_absolute_difference_as_percent_of_the_mean_size": 9.5, "mean_absolute_difference_in_changes_between_members_as_percent_of_their_mean_size": 20.0}}}]}